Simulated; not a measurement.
{"formula": "HgBeSe2", "space_group": "I-42d", "property": "point defect", "of": {"defect": "interstitial Be"}, "method": {"name": "DD-RSH-CAM supercell at one k-point, with the atoms held where r²SCAN left them after a search in PBEsol, and corrected for its size", "program": "VASP 6.6.1, with our DFT code for the band gap and the permittivities, and pydefect 0.10.1 for the correction"}, "notes": ["Charges from +2 to 0 were calculated, in a supercell of 48 atoms whose images lie 10.6 Å apart. There, at one mean-value k-point, away from Γ, VASP relaxed seven defect structures with PBEsol, and then, with r²SCAN, the best at each charge that the defect held. A relaxation stops, often at its first step in the second functional, once it is predicted to gain under 4 meV more in the first or 8 meV in the second, and that gain is counted. One that runs out of steps may have up to 50 meV left. The size correction (after Kumagai and Oba) uses a static permittivity of 14.3 to 17.9 by axis.", "VASP then ran DD-RSH-CAM on four of the defect's structures and on the perfect cell, with the atoms held. Those are the states that were stable in r²SCAN or might become so, and the hybrid hasn't tested any other charge. The valence-band top is the perfect cell's highest level, moved by r²SCAN's step from its k-point to the true top, and the gap of 2.2 eV is DD-RSH-CAM's by our DFT code. These values leave out spin–orbit coupling, which narrows the ground state's gap by 0.08 eV. DD-RSH-CAM's share of exact exchange falls from 100% at short range to 13% at long range, which is the inverse of the crystal's electronic permittivity, and is half way between at 0.4 Å.", "Only its likeliest places were calculated, so a lower one may have been missed. Only the nearest neighbours are listed, so longer bonds may be left out.", "The remaining notes are on the crystal's structure and ground state.", "The gap in r²SCAN is typically 20 to 30% too narrow, by our tests."], "caution": "Some of these results are doubtful; see the notes after them.", "values": {"host_band_gap_eV": 2.17, "stable_charges": [2, 0], "further_charges_may_be_stable": true, "transition_levels": [{"charges": "+2/0", "above_valence_band_eV": 2.08, "below_conduction_band_eV": 0.09}]}, "structure": {"cell": {"a": 5.743, "c": 10.849}, "sites": [["Hg", "4a", 0, 0, 0], ["Be", "4b", 0, 0, 0.5], ["Se", "8d", 0.3128, 0.25, 0.125]], "relaxed_in": "r²SCAN", "starting_structure": "a calculated one from the Alexandria database"}, "ground_state": {"method": "r²SCAN", "program": "our DFT code", "energy_above_hull_meV_per_atom": 30, "magnetic_order": "none"}, "notes_on_the_results": {"notes": ["As the Fermi level rises through the gap, the defect's charge goes from +2 to 0. (+2/0) lies 2.08 eV above the valence-band top and 0.09 eV below the conduction-band bottom. It takes more than one electron at once, but there the charge +1 lies 0.05 eV higher by a hydrogen-like estimate, so near that a negative U isn't shown. No negative state was found to be stable in the gap.", "Counting from the valence-band top, the study from r²SCAN's energies, in HSE06's gap of 1.9 eV, has (+2/+1) at 1.64 eV; (+1/0) at 1.80 eV. That puts (+2/+1) 0.21 eV and (+1/0) 0.06 eV below HSE06's conduction-band bottom. That study's energy at a charge of +1 isn't plain r²SCAN's, whose self-interaction tends to spread a carrier. The trapped electron's energy is taken from its orbital, as calculated in the same structure without that carrier. Not all of that study's levels are settled.", "At a charge of +2, it has 3 Se at 2.17 Å and 2 Be at 2.60 Å. At a charge of 0, it has 1 Hg at 2.23 Å and 3 Se at 2.29 to 2.42 Å.", "No run was made at a negative charge, since the search stops where PBEsol shows no level of the defect's own for more electrons, so such a state isn't ruled out.", "A charge of +1 came out stable in r²SCAN, and here its energy is only an estimate, so the level that skips it may be false."], "on_the_method": {"known_error": "This sort of defect wasn't checked systematically, but donors' levels deeper than 0.1 eV were 0.4 eV from measured ones on average, and anion vacancies' 0.2 eV."}}, "run_times": {"this_property": ["Our DFT code, r²SCAN DFPT permittivity and Born charges with their ground state (8 atoms, 147 k-points, further k-points of its own for the field's response): 33 s on 16 vCPUs (AMD EPYC).", "Our DFT code, RPA@r²SCAN dielectric matrix at one q-point with its ground state (8 atoms, 4 k-points, 746 empty bands, 150 eV screening cutoff): 13 s on 16 vCPUs (AMD EPYC).", "Our DFT code, DD-RSH-CAM single point (8 atoms, 75 k-points): 36 s on 16 vCPUs (AMD EPYC).", "Our DFT code, DD-RSH-CAM's screened stand-in single point with band energies (8 atoms, 75 k-points, bands at 1 k-point): 33 s on 16 vCPUs (AMD EPYC).", "Our DFT code, r²SCAN single point (8 atoms, 75 k-points): 6 s on 4 vCPUs (AMD EPYC).", "Our DFT code, HSE06 single point with band energies (8 atoms, 75 k-points, bands at 1 k-point): 32 s on 16 vCPUs (AMD EPYC).", "Our DFT code, r²SCAN single point with band energies (8 atoms, 5×5×5 k-mesh, bands at 4 k-points): 8 s on 4 vCPUs (AMD EPYC).", "Our DFT code, r²SCAN DFPT Γ-point phonons, permittivity and Born charges with their ground state (8 atoms, 147 k-points, further k-points of its own for the field's response): 46 s on 16 vCPUs (AMD EPYC).", "pydefect, finite-size charge corrections, 15 runs: 2 to 4 s each on 4 vCPUs, summing to 39 s.", "Its runs, timed or not, include those on the perfect crystal, and the semilocal search for the defect's structures."]}}